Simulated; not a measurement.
{"formula": "Ir5Sn7", "space_group": "I4mm", "property": "surface energy and work function", "of": {"face": "(1 0 1)", "terminations": ["half a plane of Sn, with 2 Sn at 0.97 Å and Ir at 1.09 Å beneath it as cut", "half a plane of Sn, with Ir at 1.15 Å beneath it as cut"]}, "method": {"name": "r²SCAN on a slab", "program": "dft", "known_error": "In our r²SCAN tests, work functions were 0.2 eV too low on average and up to 0.7 (37 faces of 16 crystals), and five elements' mean surface energies within 21% of measurement; compounds' are untested."}, "notes": ["The surface stress is rough: in our test on one face of a metal, it went from 0.8 to 1.9 N/m with the mesh and the thickness.", "The cut leaves half of one plane on each side, and a face that ends in a whole plane can have very different values.", "The cut breaks 17.3 Ir–Sn (2.60 to 2.84 Å) and 10.8 Sn–Sn (3.12 to 3.36 Å) bonds per nm², for the two new faces together.", "The slab's two sides differ, so its energy and stress are their means, and any pair of numbers is in the order of the terminations.", "The slab is bare and stoichiometric. A learned potential (PET-OMat) chose its cut and starting positions, from which r²SCAN relaxed it, with its middle held. A reconstruction may have been missed, and no other thickness was tried.", "The values leave out spin–orbit coupling."], "values": {"mean_surface_energy_J_per_m2": 1.25, "work_function_eV": [4.48, 4.55], "mean_tensile_surface_stress_averaged_over_directions_N_per_m": 1.0, "outer_atoms_move_out_from_slab_middle_A": [{"Sn": -0.03}, {"Sn": -0.04}]}, "structure": {"cell": {"a": 8.577, "c": 6.503}, "sites": [["Ir", "2a", 0, 0, 0], ["Ir", "8d", 0.2448, 0, 0.3243], ["Sn", "2a", 0, 0, 0.5998], ["Sn", "4b", 0, 0.5, 0.085], ["Sn", "8c", 0.2149, 0.2149, 0.9937]], "relaxed_in": "r²SCAN", "starting_structure": "a calculated one from the Materials Project", "slab": {"atoms": 48, "thickness_A": 10.4, "surface_cell": {"a": 6.88, "b": 13.76, "gamma": 102.9}}}, "ground_state": {"method": "r²SCAN", "program": "dft", "energy_above_hull_meV_per_atom": 3, "magnetic_order": "none"}, "notes_on_the_results": {"notes": ["Another cut of this face gives 1.27 J/m², as the mean of its two sides."]}, "run_times": {"this_property": ["The learned potential PET-OMat, first guess at the structure, which DFT may not use (12 atoms): 7 s on 4 vCPUs (Intel Xeon).", "The learned potential PET-OMat, screening and relaxations of candidate slabs, 3 runs (at most 112 atoms): from 40 s (1 face) to 2.8 min (12 faces) on 16 vCPUs, summing to 4.4 min.", "r²SCAN relaxation in a fixed cell, 6 runs (cell with vacuum): from 3.7 min (24 atoms, 36 k-points, 5 steps) to 78 min (96 atoms, 12 k-points, 9 steps) on 16 vCPUs (AMD EPYC), summing to 3.0 h.", "r²SCAN single point, 11 runs: from 26 s (12 atoms, 891 k-points) to 12 min (24 atoms, 480 k-points) on 16 vCPUs, summing to 36 min.", "r²SCAN single point (96 atoms, 24 k-points, cell with vacuum): 13 min on 32 vCPUs (AMD EPYC).", "Together these used 65 vCPU-hours.", "These runs were for 6 cuts of its faces together."]}}